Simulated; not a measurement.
{"formula": "CuZnO(AsO4)", "space_group": "Pnnm", "property": "band gap under pressure", "method": {"name": "r²SCAN, from cells of slightly less and more volume with the shape and atoms relaxed, at 0 K", "program": "dft", "known_error": "In our tests of r²SCAN on nine mostly stiff crystals without moments, the gap's dE/d ln V was on average 1.0 eV from the measured one and its dE/dP 7 meV per GPa, though a soft crystal's error per GPa can be many times that."}, "notes": ["The remaining notes are on the crystal's structure and ground state.", "The gap of an oxide of Zn, Cd, In or tetravalent Sn in r²SCAN is often half the real one."], "values": {"gap_slope_with_pressure_meV_per_GPa": -30.3, "gap_slope_with_log_volume_eV": 2.24, "least_direct_gap_slope_with_log_volume_eV": 2.24, "hydrostatic_bulk_modulus_GPa": 74.2}, "structure": {"cell": {"a": 8.566, "b": 8.685, "c": 5.723}, "sites": [["Cu", "4e", 0, 0, 0.2451], ["Zn", "4g", 0.3514, 0.1109, 0], ["As", "4g", 0.272, 0.7466, 0], ["O", "4g", 0.1155, 0.0671, 0], ["O", "4g", 0.3755, 0.5723, 0], ["O", "4g", 0.4049, 0.8898, 0], ["O", "8h", 0.1617, 0.7518, 0.239]], "relaxed_in": "r²SCAN", "starting_structure": "a calculated one from the Alexandria database"}, "ground_state": {"method": "r²SCAN", "program": "dft", "energy_above_hull_meV_per_atom": 51, "band_gap_eV": 0.76, "magnetic_order": "none"}, "notes_on_the_results": {"notes": ["With 2% less and more volume (steps of 0.02 in ln V), and the shape and atoms relaxed, the pressure changes by +1.57 and −1.40 GPa, which is a bulk modulus of 74.2 GPa. Each 1% of volume changes a by 0.43%, b by 0.42% and c by 0.15%.", "The r²SCAN gap changes by −49 meV when squeezed and by +41 meV when stretched, so dE/d ln V is 2.24 eV and dE/dP is −30.3 meV per GPa.", "The gap stays direct, so the least direct gap has nearly the same slope."]}, "run_times": {"this_property": ["r²SCAN relaxation in a fixed cell, 6 runs (32 atoms, 90 k-points): from 13 s (2 steps) to 86 s (6 steps) on 16 vCPUs, summing to 4.2 min.", "r²SCAN single point with band energies, 3 runs (32 atoms, 54 k-points, bands at 46 k-points): 12 to 55 s each on 16 vCPUs, summing to 1.9 min.", "Together these used 97 vCPU-minutes."]}}